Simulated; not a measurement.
{"formula": "Na2CrHfS4", "space_group": "P2/m", "property": "band gap", "method": {"name": "HSE06, without phonons or spin–orbit coupling", "program": "dft", "known_error": "In our tests on 44 magnetic insulators of 3d metals, HSE06 missed the measured gap, mostly an edge of absorption, by 0.7 eV on average, and was usually too wide."}, "notes": ["Whether the gap is direct is judged in the zone of the magnetic cell, which is twice as large as the crystal's primitive cell and folds its bands.", "HSE06 can open a false gap in a magnetic chalcogenide, pnictide or intermetallic compound of V, Cr, Fe, Co or Ni that is really a metal, or make a real gap far too wide: in one of our tests three times the measured one.", "The remaining notes are on the crystal's structure and ground state.", "Without a U, r²SCAN can turn an insulating sulfide or selenide with moments into a metal, as r²SCAN did GaV₄S₈ in our tests, though most such metals had no gap in HSE06 either.", "r²SCAN can give a metal moments that are too large, or that the real one lacks, and can choose the wrong order.", "r²SCAN puts the magnetic metals Cr, Fe and Co too low in energy beside many of their compounds, so this crystal's energy above the hull may be too high."], "values": {"band_gap_eV": 0.94, "gap_type": "direct", "least_direct_gap_eV": 0.94}, "structure": {"cell": {"a": 6.572, "b": 3.652, "c": 6.968, "beta": 109.88}, "sites": [["Na", "1a", 0, 0, 0], ["Na", "1e", 0.5, 0.5, 0], ["Cr", "1f", 0, 0.5, 0.5], ["Hf", "1g", 0.5, 0, 0.5], ["S", "2m", 0.2333, 0, 0.7016], ["S", "2n", 0.2751, 0.5, 0.2715]], "relaxed_in": "r²SCAN", "starting_structure": "a calculated one from the Alexandria database"}, "ground_state": {"method": "r²SCAN", "program": "dft", "energy_above_hull_meV_per_atom": 33, "band_gap_eV": 0.0, "band_gap_with_spin_orbit_eV": 0.0, "magnetic_order": "antiferromagnetic"}, "notes_on_the_results": {"notes": ["The structure was relaxed as a metal's, since r²SCAN leaves it no gap."]}, "run_times": {"this_property": ["HSE06 single point with band energies, 2 runs (16 atoms, 48 k-points, spin-polarised): 2.0 min (bands at 6 k-points) and 2.8 min (bands at 5 k-points) on 16 vCPUs (Intel Xeon).", "HSE06 single point with band energies (16 atoms, 48 k-points, bands at 6 k-points, spin-polarised): 77 s on 32 vCPUs (Intel Xeon).", "PBEsol+U single point, 2 runs (16 atoms, 2×2×2 k-mesh, spin-polarised): 24 to 26 s each on 4 vCPUs (Intel Xeon).", "PBEsol+U search for the lowest filling of the orbitals (16 atoms, 2×2×2 k-mesh, spin-polarised, light settings): 1.7 min on 4 vCPUs (Intel Xeon).", "Together these used 2.1 vCPU-hours."]}}